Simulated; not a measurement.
{"formula": "Ca2Ag3AuAl4", "space_group": "P-4m2", "property": "Bader charges", "method": {"name": "r²SCAN, with Bader's analysis of the density", "program": "our DFT code", "known_error": "In our tests on over 100 crystals, our DFT code's and VASP's mean charges of an element differed by 0.01 e in the median, and by about 0.3 e at most, in perchlorates, where our DFT code's match a calculation with all the electrons."}, "notes": ["Sites are numbered by element in the order of the structure's list, and are given only where an element's atoms differ by 0.05 e or more.", "A Bader charge is not an oxidation state: in a salt it's usually smaller, and in an alloy it also counts how the atoms share the space.", "Our own script averages the atoms' charges, and gives any maximum of the density on a bond between two like atoms of a non-metal or metalloid to those atoms.", "Electrons between the atoms, as in an electride, count as an atom's unless the density has a maximum there.", "The values leave out spin–orbit coupling."], "values": {"mean_charges_e": {"Ca": 1.42, "Ag": -1.78, "Au": -1.99, "Al": 1.12}, "charges_of_unlike_sites_e": {"Ag1": -1.15, "Ag2": -2.1, "Al1": 0.96, "Al2": 0.97, "Al3": 1.28}, "mean_basin_volumes_Å3": {"Ca": 14.8, "Ag": 30.6, "Au": 31.5, "Al": 13.3}}, "structure": {"cell": {"a": 4.367, "c": 10.788}, "sites": [["Ca", "2g", 0, 0.5, 0.249], ["Ag", "1a", 0, 0, 0], ["Ag", "2g", 0, 0.5, 0.6373], ["Au", "1b", 0.5, 0.5, 0], ["Al", "1c", 0.5, 0.5, 0.5], ["Al", "1d", 0, 0, 0.5], ["Al", "2g", 0, 0.5, 0.8735]], "relaxed_in": "r²SCAN", "starting_structure": "a calculated one from the Alexandria database"}, "ground_state": {"method": "r²SCAN", "program": "our DFT code", "energy_above_hull_meV_per_atom": 71, "magnetic_order": "none"}, "run_times": {"this_property": ["Our DFT code, r²SCAN single point with Bader charges (10 atoms, 432 k-points): 35 s on 4 vCPUs (AMD EPYC)."]}}